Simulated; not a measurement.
{"formula": "TlH2AsO4", "space_group": "Fdd2", "property": "refractive index and optical absorption", "method": {"name": "r²SCAN by independent particles, moved to HSE06's gap, without excitons, local fields, phonons or spin–orbit coupling", "program": "dft", "known_error": "In our tests on 54 crystals with direct gaps over 1.2 eV, it missed the refractive index measured below the gap by 3% on average, while Abbe numbers were about a quarter too high, and absorption near the edge was often only half the measured."}, "notes": ["The onsets share the error of HSE06's gap. In our tests on 56 compounds of Tl, Pb or Bi, HSE06 without spin–orbit coupling missed the measured gap by 0.5 eV on average, and was usually too wide.", "Coordinates of k are in the reciprocal axes of the conventional cell.", "The remaining notes are on the crystal's structure and ground state.", "The gap in r²SCAN is typically 20 to 30% too narrow, by our tests.", "With spin–orbit coupling a gap in r²SCAN is usually too narrow, so it needn't be nearer the real one than the gap without."], "caution": "Some of these results are doubtful; see the notes after them.", "structure": {"cell": {"a": 10.875, "b": 11.177, "c": 7.481}, "sites": [["Tl", "8a", 0, 0, 0], ["H", "16b", 0.0644, 0.2176, 0.6454], ["As", "8a", 0, 0, 0.5325], ["O", "16b", 0.0349, 0.3786, 0.1513], ["O", "16b", 0.1216, 0.0349, 0.3924]], "relaxed_in": "r²SCAN", "starting_structure": "a guess, made by putting other elements into another crystal's structure, and relaxing or resizing it with learned potentials"}, "values": {"refractive_index_at_long_wavelengths": 1.77, "electronic_permittivity": 3.14, "refractive_index_at_589_nm": 1.8, "refractive_index_at_589_nm_by_polarisation": {"along a": 1.79, "along b": 1.83, "along c": 1.79}, "birefringence_at_long_wavelengths": 0.034, "birefringence_at_589_nm": 0.035, "abbe_number": 33, "onset_of_direct_absorption_at_1_per_μm_eV": 5.51, "onset_above_band_gap_eV": 0.09, "onset_of_direct_absorption_at_10_per_μm_eV": 5.51, "direct_absorption_at_589_nm_per_μm": 0, "efficiency_of_an_ideal_solar_cell_0.5_μm_thick_by_direct_absorption_percent": 0.0}, "ground_state": {"method": "r²SCAN", "program": "dft", "energy_above_hull_meV_per_atom": 0, "magnetic_order": "none"}, "notes_on_the_results": {"notes": ["Every transition is moved up by 0.82 eV, which makes the least direct gap 5.51 eV, as in HSE06. The band gap in HSE06 is 5.42 eV, and without phonons nothing is absorbed between the two.", "The transition across r²SCAN's least direct gap, at a point near k = (0.18, 0.69, 0.56), is allowed: its Kane energy 2|p|²/m is 1.65 eV, as a mean over polarisations (0.89 along a, 1.3 along b and 2.8 along c).", "Up to 13 eV, the mean ε₂, smoothed by 0.1 eV, has 7 peaks, of which the lowest in energy and the most prominent are 2.4 at 5.7 eV, 3.6 at 7.0 eV, 3.6 at 8.3 eV and 3.1 at 10.5 eV.", "Spin–orbit coupling, which is left out, narrows the least direct gap by 0.18 eV, and may move the onsets by as much."]}, "run_times": {"this_property": ["HSE06 single point with band energies (16 atoms, 3×3×3 k-mesh, bands at 7 k-points): 37 s on 16 vCPUs (Intel Xeon).", "r²SCAN single point with independent-particle optics (16 atoms, 72 k-points, 36-point k-mesh for the optics, 103 bands, k·p interpolation between the k-points): 54 s on 4 vCPUs (Intel Xeon).", "r²SCAN single point with independent-particle optics (16 atoms, 72 k-points, 1 k-point for the optics, 31 empty bands): 41 s on 4 vCPUs (Intel Xeon).", "Together these used 16 vCPU-minutes."]}}